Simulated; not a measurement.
{"formula": "Zr3SnO8", "space_group": "P-43m", "property": "surface energy and band edges", "of": {"face": "(1 0 0)", "terminations": ["2 O, with 2 Zr at 1.08 Å beneath it as cut", "2 O, with ZrSn at 1.14 Å beneath it as cut"]}, "method": {"name": "r²SCAN on a slab, with HSE06 for the band edges that are marked so", "program": "dft", "known_error": "In our tests on ten faces, ionisation energies were on average 0.4 eV off in HSE06 and 0.8 in r²SCAN, and up to 1.1 and 1.7 too low (MgO), and seven faces' affinities 0.3 and 0.4 eV off on average, and up to 0.9 and 1.2; the surface energy is untested."}, "notes": ["The band edges are the crystal's own, and leave out the face's states in the gap, which either side may hold.", "The cut breaks 22.8 Zr–O (2.13 to 2.32 Å) and 7.6 Sn–O (2.57 Å) bonds per nm², for the two new faces together.", "The slab's two sides differ, so its energy and stress are their means, and any pair of numbers is in the order of the terminations.", "The slab is bare and stoichiometric. A learned potential (PET-OMat) chose its cut and starting positions, from which r²SCAN relaxed it, with its middle held. A reconstruction may have been missed.", "The values leave out spin–orbit coupling.", "The remaining notes are on the crystal's structure and ground state.", "The gap in r²SCAN is typically 20 to 30% too narrow, by our tests."], "structure": {"cell": {"a": 5.128}, "sites": [["Zr", "3c", 0, 0.5, 0.5], ["Sn", "1a", 0, 0, 0], ["O", "4e", 0.2219, 0.2219, 0.2219], ["O", "4e", 0.711, 0.711, 0.711]], "relaxed_in": "r²SCAN", "starting_structure": "a calculated one from the Alexandria database", "slab": {"atoms": 36, "thickness_A": 15.4, "surface_cell": {"a": 5.13, "b": 5.13, "gamma": 90.0}}}, "values": {"mean_surface_energy_J_per_m2": 1.57, "ionisation_energy_eV": [8.01, 7.87], "electron_affinity_eV": [3.37, 3.24], "ionisation_energy_hse06_eV": [8.77, 8.6], "electron_affinity_hse06_eV": [3.0, 2.83], "filled_surface_states_above_valence_top_eV": 0.53, "empty_surface_states_below_conduction_bottom_eV": 0.98, "mean_tensile_surface_stress_averaged_over_directions_N_per_m": 4.1, "outer_atoms_move_out_from_slab_middle_A": [{"O": -0.08}, {"O": -0.14}]}, "ground_state": {"method": "r²SCAN", "program": "dft", "energy_above_hull_meV_per_atom": 48, "magnetic_order": "none"}, "run_times": {"this_property": ["The learned potential PET-OMat, first guess at the structure, which DFT may not use (12 atoms): 9 s on 4 vCPUs (AMD EPYC).", "The learned potential PET-OMat, screening and relaxations of candidate slabs, 3 runs (at most 128 atoms): from 3.1 min (1 face) to 5.2 min (9 faces) on 16 vCPUs, summing to 12 min.", "r²SCAN single point, 8 runs: from 4 s (12 atoms, 81 k-points) to 98 s (96 atoms, 9 k-points, cell with vacuum) on 4 vCPUs, summing to 4.7 min.", "r²SCAN relaxation in a fixed cell, 2 runs (9 k-points, cell with vacuum): 78 s (48 atoms, 5 steps) and 1.7 min (72 atoms, 6 steps) on 4 vCPUs (Intel Xeon).", "r²SCAN single point with band energies, 3 runs (cell with vacuum): from 12 s (36 atoms, 16 k-points, bands at 24 k-points) to 51 s (96 atoms, 9 k-points, bands at 16 k-points) on 16 vCPUs, summing to 90 s.", "HSE06 single point with band energies (12 atoms, 54 k-points, bands at 2 k-points): 15 s on 16 vCPUs (Intel Xeon).", "r²SCAN single point with band energies (12 atoms, 54 k-points, bands at 1 k-point): 5 s on 4 vCPUs (Intel Xeon 6975P-C).", "r²SCAN single point, 5 runs (cell with vacuum): from 19 s (48 atoms, 4 k-points) to 91 s (60 atoms, 9 k-points) on 4 vCPUs (Intel Xeon), summing to 3.3 min.", "r²SCAN single point, 2 runs (cell with vacuum): 9 s (60 atoms, 4 k-points) and 44 s (96 atoms, 9 k-points) on 16 vCPUs.", "HSE06 single point, 3 runs (cell with vacuum): from 30 s (24 atoms, 9 k-points) to 37 s (60 atoms, 4 k-points) on 16 vCPUs, summing to 98 s.", "r²SCAN relaxation in a fixed cell, 2 runs (cell with vacuum): 19 s (24 atoms, 16 k-points, 5 steps) and 1.9 min (60 atoms, 6 k-points, 7 steps) on 4 vCPUs (AMD EPYC).", "r²SCAN relaxation in a fixed cell, 2 runs (cell with vacuum): 13 s (36 atoms, 16 k-points, 6 steps) and 67 s (96 atoms, 6 k-points, 7 steps) on 16 vCPUs (Intel Xeon).", "Together these used 5.5 vCPU-hours.", "These runs were for 3 cuts of its faces together."]}}